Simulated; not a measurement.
{"material": "amorphous SiO₂/largely crystalline HfO₂ with an oxide layer of 75% In and 25% Mg", "family": "dipole layers between amorphous silica and largely crystalline hafnia", "design": {"dopant": "Mg", "codopant": "In", "share": 75}, "added_cations_1e14_per_cm2": {"In": 5.44, "Mg": 1.81}, "method": "Learned potentials made this structure. NEP89 quenched the two films, and PET-MAD relaxed them, and then, with every mass set to 25 u, melted the middle of the stack at 5000 K, held it at 3200 K for 4.5 ps, cooled it to 1400 K in 9 ps and then to 100 K, and relaxed it. r²SCAN at 500 eV (PAW, Γ point, dipole correction) then relaxed it for up to 12 steps, towards 0.12 eV/Å. Atoms tagged 0 stayed where the potentials put them, and those tagged 2 moved as one body. The undoped stacks' and crystalline oxides' values were calculated beforehand in the DFT code, with the same PAW files. A threshold shift is the vacuum step of a blank, which is the same stack with a layer of HfO₂, less this stack's.", "check_against_measurements": "This method missed its check: for six elements, differences between mean shifts were 0.32 V off, where 0.25 was allowed and predicting no change gives 0.44. That supports a large change's direction, and not its size. The other quantities are unchecked. No measured shift was compared for In.", "limits": "There is no silicon channel, gate metal or fixed charge, and the layer was put at the interface by hand. The potentials have no explicit long-range electrostatics. PET-MAD's energies favour large dipoles more than r²SCAN's do, so it probably exaggerates differences between layers. The slab's free faces can set its gap. The melt's height is fixed by an assumed volume for each oxide, which the added thickness mostly repeats.", "note": "This is one small glass. Its step scatters from glass to glass by 0.6 to 1.2 V, depending on the layer, so only the mean of many is a prediction. A state's shares are as the DFT code divides it among the atoms, and another division would give other shares.", "zero_of_the_shifts": "The blank only adds HfO₂ to HfO₂, which should shift nothing, yet its vacuum step lies 0.26 ± 0.05 V from that of the stack with no layer, for an unknown cause. So the zero of these shifts is unsure by about that much, and those from the blank were mostly more negative than the measured ones.", "threshold_shift_of_all_cells_V": {"mean": -0.276, "standard_error": 0.065, "cells": 128, "mean_from_the_stack_with_no_layer": -0.012}, "r2SCAN": {"vacuum_step_hafnia_less_silica_eV": -0.268, "slab_gap_eV": 2.196, "highest_filled_state_shares": {"Si": 0.0, "O": 0.95, "Hf": 0.01, "Mg": 0.0, "In": 0.04}, "lowest_empty_state_shares": {"Si": 0.03, "O": 0.55, "Hf": 0.03, "Mg": 0.01, "In": 0.37}, "threshold_shift_V": -0.979, "largest_force_left_eV_per_angstrom": 0.082, "dopants": {"In": {"effective_coordination_number": 4.28, "oxygen_bond_angstrom": 2.135, "share_of_its_oxygens_on_Si": 0.19, "share_of_its_oxygens_on_Hf": 0.62}, "Mg": {"effective_coordination_number": 3.85, "oxygen_bond_angstrom": 1.973, "share_of_its_oxygens_on_Si": 0.14, "share_of_its_oxygens_on_Hf": 0.71}}, "Si_O_Si_bridges": 46, "oxygens_on_one_Si": 4, "O_O_bonds": 0}, "structure_from_the_learned_potentials": {"cell_angstrom": [10.5, 10.5, 28.0], "elements": "Si O O O O O O Si O Si O O Si O Si Si O O O O O O O Si O Si Si Si O Si O O Si O Si O O O Si Si O O O O O O Si Si O O O O O O Si Si O O O O O Si Si O O O O Si O Si O Si Hf O O Hf O O Hf Hf Hf O O Hf O O Hf O O O O O O Hf Hf O O Hf O O O O O O O O Hf O O Hf O O Hf Hf O O Hf O O O O O O Hf O Hf O O O Hf O O O Hf Hf Hf Hf O O O O O Hf Hf O O O Mg O In Mg O In O In In O In O In O O O", "tags": "1110101010101110100110010101011000111110100101100001110011010011010000012111122211122211212122121112111211122212212212112221211112122121212122221111111111111111111", "positions_angstrom": [[7.346, 4.011, 11.709], [2.645, 10.193, 11.089], [2.555, 7.487, 11.425], [4.388, 4.452, 5.893], [5.802, 0.181, 14.796], [7.135, 4.186, 5.826], [2.404, 2.342, 11.674], [8.097, 5.47, 6.202], [7.18, 2.416, 11.982], [2.338, 1.19, 5.637], [6.438, 1.425, 9.612], [5.652, 2.505, 7.27], [5.601, 7.297, 9.476], [7.056, 6.591, 9.618], [10.05, 5.186, 12.402], [0.326, 8.301, 8.262], [8.213, 8.172, 11.623], [5.387, 7.601, 7.871], [7.51, 8.94, 6.804], [7.09, 10.43, 11.707], [3.573, 5.414, 12.676], [2.685, 3.723, 7.605], [7.8, 0.941, 7.395], [1.515, 3.492, 10.84], [9.202, 10.196, 5.249], [6.352, 1.25, 11.214], [0.176, 9.542, 5.58], [3.262, 6.035, 11.17], [9.549, 5.746, 5.501], [3.302, 1.174, 10.899], [10.049, 6.362, 11.281], [5.148, 8.707, 5.609], [6.307, 1.23, 8.042], [0.181, 9.492, 7.194], [1.832, 8.807, 10.783], [5.918, 4.627, 12.117], [9.594, 8.129, 9.312], [4.44, 6.335, 10.098], [7.353, 5.173, 8.92], [5.132, 10.328, 5.865], [8.5, 4.686, 12.638], [1.743, 5.409, 5.665], [5.978, 4.854, 8.107], [2.339, 4.857, 10.522], [0.517, 6.892, 7.472], [3.393, 1.661, 9.346], [4.885, 4.658, 13.402], [0.481, 6.482, 5.898], [0.49, 7.967, 5.112], [2.345, 2.781, 5.18], [3.814, 0.568, 5.32], [5.741, 8.55, 10.516], [1.659, 8.608, 9.176], [0.251, 3.856, 11.745], [2.765, 4.144, 6.035], [6.256, 7.944, 6.54], [7.704, 4.159, 10.125], [5.388, 5.545, 14.584], [8.501, 5.274, 7.777], [4.764, 1.19, 11.572], [6.557, 0.323, 5.202], [7.849, 10.387, 6.133], [6.741, 8.846, 11.792], [0.348, 8.875, 11.443], [1.267, 0.123, 5.008], [1.112, 2.774, 9.427], [5.297, 0.058, 7.491], [2.272, 2.344, 8.351], [1.971, 1.234, 7.221], [5.749, 4.013, 6.716], [7.004, 6.656, 5.922], [9.63, 7.897, 10.938], [9.84, 2.347, 22.557], [9.386, 9.379, 17.294], [6.959, 4.058, 19.326], [0.27, 5.881, 18.79], [9.711, 0.634, 19.09], [3.442, 4.096, 22.984], [2.0, 7.594, 21.462], [4.59, 5.844, 22.55], [2.972, 4.057, 17.532], [6.899, 9.442, 17.387], [1.739, 7.646, 19.239], [9.838, 5.846, 22.566], [5.84, 5.845, 20.965], [5.882, 0.594, 22.931], [0.32, 2.376, 18.858], [1.73, 4.175, 19.197], [8.69, 7.597, 22.992], [6.963, 0.611, 19.348], [8.694, 0.603, 22.992], [1.753, 0.557, 19.303], [8.691, 4.095, 22.987], [4.589, 9.341, 22.556], [0.291, 9.364, 18.849], [0.59, 9.339, 20.98], [2.802, 0.389, 15.269], [8.182, 4.104, 17.677], [1.5, 6.07, 17.122], [0.633, 4.098, 22.93], [6.951, 7.583, 19.266], [2.942, 7.77, 15.341], [9.704, 4.106, 19.116], [3.118, 9.343, 21.168], [6.796, 5.733, 17.339], [1.542, 9.5, 17.206], [2.965, 7.613, 17.58], [8.369, 2.347, 21.168], [0.634, 0.596, 22.93], [7.255, 7.596, 21.458], [0.562, 1.795, 14.582], [3.442, 7.594, 22.982], [9.841, 9.345, 22.567], [5.496, 5.84, 18.851], [8.368, 9.348, 21.181], [3.114, 5.844, 21.167], [8.217, 0.58, 17.648], [0.596, 2.345, 20.974], [4.431, 4.04, 19.044], [6.829, 2.284, 17.393], [0.588, 5.849, 20.978], [3.121, 2.343, 21.173], [5.883, 4.101, 22.93], [5.515, 2.325, 18.897], [3.442, 0.592, 22.986], [5.573, 9.351, 18.858], [8.178, 0.884, 15.524], [4.413, 0.59, 19.034], [1.689, 2.284, 17.375], [7.256, 0.597, 21.464], [9.714, 7.613, 19.069], [8.367, 5.847, 21.177], [5.882, 7.591, 22.926], [8.186, 7.633, 17.567], [7.253, 4.097, 21.458], [2.951, 0.623, 17.59], [4.589, 2.344, 22.563], [4.155, 9.347, 17.183], [5.843, 2.351, 20.98], [9.429, 2.41, 17.281], [0.632, 7.596, 22.94], [5.843, 9.34, 20.973], [2.004, 4.094, 21.458], [2.005, 0.593, 21.459], [7.801, 3.794, 15.488], [4.005, 5.857, 17.382], [9.791, 9.195, 14.27], [7.096, 5.75, 15.31], [4.188, 2.335, 17.109], [4.333, 9.309, 14.957], [9.359, 2.468, 15.261], [4.434, 7.641, 19.049], [0.671, 10.244, 15.195], [2.546, 4.186, 15.481], [7.746, 9.43, 14.664], [1.867, 6.042, 14.915], [7.729, 7.57, 15.61], [2.567, 2.376, 14.511], [6.193, 8.533, 13.271], [6.235, 2.17, 15.316], [4.616, 3.078, 13.943], [0.26, 5.584, 13.774], [9.288, 5.818, 17.324]]}, "structure_after_r2SCAN": {"cell_angstrom": [10.5, 10.5, 28.0], "elements": "Si O O O O O O Si O Si O O Si O Si Si O O O O O O O Si O Si Si Si O Si O O Si O Si O O O Si Si O O O O O O Si Si O O O O O O Si Si O O O O O Si Si O O O O Si O Si O Si Hf O O Hf O O Hf Hf Hf O O Hf O O Hf O O O O O O Hf Hf O O Hf O O O O O O O O Hf O O Hf O O Hf Hf O O Hf O O O O O O Hf O Hf O O O Hf O O O Hf Hf Hf Hf O O O O O Hf Hf O O O Mg O In Mg O In O In In O In O In O O O", "tags": "1110101010101110100110010101011000111110100101100001110011010011010000012111122211122211212122121112111211122212212212112221211112122121212122221111111111111111111", "positions_angstrom": [[7.342, 4.082, 11.603], [2.556, 10.28, 11.084], [2.483, 7.57, 11.406], [4.388, 4.452, 5.893], [6.023, 0.514, 14.37], [7.135, 4.186, 5.826], [2.441, 2.466, 11.626], [8.097, 5.47, 6.202], [7.106, 2.511, 11.977], [2.338, 1.19, 5.637], [6.419, 1.453, 9.61], [5.652, 2.505, 7.27], [5.604, 7.339, 9.454], [7.028, 6.573, 9.636], [10.035, 5.29, 12.265], [0.326, 8.301, 8.262], [8.127, 8.21, 11.603], [5.387, 7.601, 7.871], [7.51, 8.94, 6.804], [7.114, 10.491, 11.682], [3.59, 5.56, 12.555], [2.685, 3.723, 7.605], [7.8, 0.941, 7.395], [1.505, 3.572, 10.778], [9.202, 10.196, 5.249], [6.33, 1.299, 11.219], [0.176, 9.542, 5.58], [3.209, 6.146, 11.078], [9.549, 5.746, 5.501], [3.28, 1.226, 10.887], [9.981, 6.43, 11.116], [5.148, 8.707, 5.609], [6.307, 1.23, 8.042], [0.181, 9.492, 7.194], [1.76, 8.885, 10.763], [5.934, 4.805, 11.857], [9.534, 8.201, 9.244], [4.375, 6.456, 10.018], [7.352, 5.178, 8.907], [5.132, 10.328, 5.865], [8.496, 4.77, 12.51], [1.743, 5.409, 5.665], [5.978, 4.854, 8.107], [2.297, 4.952, 10.441], [0.517, 6.892, 7.472], [3.403, 1.68, 9.33], [4.97, 4.876, 13.205], [0.481, 6.482, 5.898], [0.49, 7.967, 5.112], [2.345, 2.781, 5.18], [3.814, 0.568, 5.32], [5.772, 8.668, 10.36], [1.649, 8.637, 9.158], [0.226, 3.939, 11.648], [2.765, 4.144, 6.035], [6.256, 7.944, 6.54], [7.764, 4.115, 10.037], [5.563, 5.785, 14.311], [8.501, 5.274, 7.777], [4.74, 1.18, 11.56], [6.557, 0.323, 5.202], [7.849, 10.387, 6.133], [6.657, 8.923, 11.717], [0.262, 8.94, 11.358], [1.267, 0.123, 5.008], [1.105, 2.788, 9.402], [5.297, 0.058, 7.491], [2.272, 2.344, 8.351], [1.971, 1.234, 7.221], [5.749, 4.013, 6.716], [7.004, 6.656, 5.922], [9.539, 7.973, 10.87], [9.999, 2.768, 22.12], [9.596, 9.818, 16.839], [7.116, 4.477, 18.893], [0.438, 6.29, 18.375], [9.893, 1.046, 18.69], [3.601, 4.517, 22.546], [2.159, 8.015, 21.024], [4.75, 6.265, 22.112], [3.157, 4.462, 17.118], [7.107, 9.857, 16.936], [1.905, 8.055, 18.807], [9.997, 6.267, 22.128], [5.999, 6.266, 20.527], [6.041, 1.015, 22.494], [0.514, 2.793, 18.429], [1.899, 4.577, 18.765], [8.85, 8.018, 22.555], [7.132, 1.018, 18.919], [8.853, 1.024, 22.554], [1.933, 0.964, 18.861], [8.85, 4.516, 22.55], [4.748, 9.762, 22.118], [0.471, 9.779, 18.431], [0.749, 9.76, 20.543], [2.993, 0.706, 14.86], [8.362, 4.528, 17.264], [1.68, 6.438, 16.723], [0.792, 4.519, 22.492], [7.121, 8.015, 18.83], [3.022, 8.136, 14.933], [9.878, 4.525, 18.704], [3.277, 9.764, 20.73], [6.995, 6.184, 16.932], [1.732, 9.886, 16.796], [3.136, 8.005, 17.147], [8.528, 2.768, 20.73], [0.793, 1.017, 22.493], [7.414, 8.017, 21.021], [0.705, 2.117, 14.265], [3.601, 8.015, 22.545], [10.0, 9.766, 22.13], [5.665, 6.253, 18.423], [8.527, 9.769, 20.743], [3.273, 6.266, 20.729], [8.413, 1.013, 17.269], [0.756, 2.766, 20.537], [4.599, 4.443, 18.615], [7.009, 2.687, 16.996], [0.747, 6.27, 20.541], [3.28, 2.764, 20.736], [6.042, 4.522, 22.493], [5.679, 2.728, 18.479], [3.602, 1.013, 22.549], [5.762, 9.745, 18.412], [8.353, 1.343, 15.16], [4.593, 0.974, 18.59], [1.883, 2.671, 16.934], [7.415, 1.018, 21.026], [9.877, 8.038, 18.629], [8.526, 6.268, 20.74], [6.041, 8.012, 22.489], [8.373, 8.028, 17.143], [7.412, 4.518, 21.021], [3.148, 1.006, 17.155], [4.748, 2.765, 22.125], [4.363, 9.714, 16.722], [6.002, 2.772, 20.542], [9.621, 2.825, 16.894], [0.791, 8.018, 22.502], [6.002, 9.761, 20.536], [2.163, 4.515, 21.02], [2.164, 1.014, 21.022], [7.999, 4.207, 15.152], [4.191, 6.257, 16.955], [9.92, 9.635, 13.852], [7.294, 6.137, 14.908], [4.378, 2.724, 16.678], [4.521, 9.619, 14.504], [9.544, 2.888, 14.889], [4.603, 8.054, 18.617], [0.826, 10.57, 14.858], [2.718, 4.556, 15.079], [7.946, 9.894, 14.408], [1.978, 6.392, 14.545], [7.938, 7.961, 15.168], [2.686, 2.693, 14.218], [5.876, 8.627, 13.07], [6.41, 2.503, 14.952], [4.751, 3.305, 13.69], [0.272, 5.754, 13.593], [9.486, 6.233, 16.892]]}, "run_times": ["melt and quench of 2 cells with the learned potential PET-MAD, 64 runs (163 atoms): 2,043 to 5,865 s each on 4 vCPUs (AMD EPYC, Intel Xeon).", "r²SCAN relaxation, 128 runs (163 atoms): 87 to 713 s each on 16 vCPUs (AMD EPYC, Intel Xeon).", "HSE06 single point, 4 runs (163 atoms): 634 to 851 s each on 16 vCPUs (AMD EPYC, Intel Xeon)."]}